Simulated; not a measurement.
{"step": "SiH3CH3* → SiH2CH3* + H*", "face": "NbSi₂(10-12)", "about": "Part of a network of reactions for the thermal atomic layer deposition of NbSi2 on itself. The slab was cut from the crystal at rev-vdW-DF2's lattice (a = 4.810, c = 6.607 Å), and is 7.6 Å thick, with its lowest 52% of atoms held and Si outermost. In rev-vdW-DF2 it had the lowest surface energy, by only 1 to 3%, of 24 endings of 6 low-index faces that aren't polar, each in its smallest cell, at chemical potentials midway between those of the film's equilibria with its two neighbouring solids. In rev-vdW-DF2's tests of this slab with Cl, CO and an adatom, a finer k-mesh than the energies' moved an energy of adsorption by up to 0.006 eV (0.5%), a wider cell (where the site was the same) by 0.01 eV (1.0%), and more held layers by 0.03 eV (2.5%), where the percentages are of those energies' mean size.", "method": "Plane-wave PAW DFT in our DFT code. rev-vdW-DF2 made the structures and vibrations, from starts that learned potentials proposed, and r²SCAN+rVV10, optB88-vdW and RPBE are single points on those structures. optB88-vdW is close kin to rev-vdW-DF2, so their agreement shows little, and RPBE has no dispersion, so it binds large fragments too weakly. A star marks what is adsorbed. Each fragment is alone in its cell on a clean face, where a film that grows is crowded and rough. Energies are electronic, with no zero-point energy unless they say so. The slab is Nb27Si60, with its lowest 45 atoms held, in a cell of 1.53 nm² by 25 Å, with a dipole correction. Its k-mesh is 2×2 shifted for structures and 3×3 shifted for energies, which are extrapolated from a Gaussian smearing of 0.2 eV. Each energy had a search for lower electronic states. rev-vdW-DF2's also tested for a magnet, and the other methods have spin only where it found one. Wavenumbers are with the slab held still, so by the reduced mass the stretch of a bond to one of its atoms is too low, by up to about half where that atom is much the lighter. Reactants and products are each at their lowest found, and apart, from runs that aren't among those timed here. For a metal complex that any cycle doses, a whole silane, H2, O2, O3 and N2O, that is only among the forms in which it lands from the gas. Free molecules and solids were relaxed in rev-vdW-DF2 too, in cells and meshes of their own, and each method has one cutoff for them and the slab. Atoms count as bonded within 1.22 times the sum of their covalent radii plus 0.1 Å, and hollows of different stacking aren't told apart.", "search": "The learned potential PET-MAD began 18 scans and 40 guesses with the bonds half made, and refined the lowest, which it also tried at 24 other places. Another learned potential climbed from 32 copies of the lowest tops. DFT tried 4 of the lowest paths, and a lower one may exist. Moves between sites and conformers are taken to be faster than the step. One calculator jumped between all these structures, which is the likely cause of any warning on its trajectory's energy.", "known_errors": ["Against 15 barriers of small molecules on Ru, Rh, Ir and NiAl, derived from measurements (three are those of functionals that match molecular beams, one of them RPBE), the mean absolute error was 0.41 eV (46% of the mean size) in rev-vdW-DF2, 0.50 (55%) in r²SCAN+rVV10, 0.35 (39%) in optB88-vdW and 0.16 (18%) in RPBE. On average rev-vdW-DF2 put the 7 from the gas 0.56 eV (77%) too low, the 5 splittings on the surface 0.29 eV (31%) too low and the 3 recombinations 0.28 eV (22%) too high. In rev-vdW-DF2, 29 differences between them of over 0.2 eV (0.87 on average) were 58% off, and 86% had the right sign. So rev-vdW-DF2 missed our pass mark (0.2 eV and 25%, with differences under 50% off and 85% right in sign). RPBE met it. Trends between faces are barely tested. No measured case had a halogen, a precursor or a large ligand, or was on Mo or a silicide.", "A random 162 steps were searched again on PET-MAD alone, about three times as hard and from another seed. In rev-vdW-DF2 its top was over 0.1 eV lower (about 14% of a typical barrier) in 24, and that much higher in 11. Only 10 of the lower ones were converged saddles that lead to the products, and those were at most 0.5 eV lower.", "As a test of the program alone, VASP made r²SCAN+rVV10 single points on the same structures for 1099 steps of smaller fragments without spin. Its barriers differed from our DFT code's by a mean 0.004 eV (0.6% of their mean size), and by at most 0.03."], "outcome": "The top is a saddle that was converged on DFT's forces, with a negative curvature along its mode. DFT relaxations from its two sides gave the structures before and after it. Those could stop at 0.05 eV/Å, so either may be a shelf and no true minimum.", "top_above_the_reactants_eV": {"rev-vdW-DF2": 0.03, "r²SCAN+rVV10": 0.03, "optB88-vdW": 0.05, "RPBE": 0.04, "range": "0.02 eV, of values near zero (0.02 eV without RPBE)"}, "top_above_the_free_molecule_eV": {"rev-vdW-DF2": -0.82, "r²SCAN+rVV10": -0.88, "optB88-vdW": -0.65, "RPBE": -0.06, "range": "0.82 eV, 136% of their mean size (0.23 eV without RPBE)", "signs": "agree"}, "reaction_energy_eV": {"rev-vdW-DF2": -0.69, "r²SCAN+rVV10": -0.78, "optB88-vdW": -0.6, "RPBE": -0.62, "range": "0.18 eV, 27% of their mean size (0.18 eV without RPBE)", "signs": "agree"}, "rates": {"about": "By transition-state theory, at kT/h over the highest in free energy of the top and the two sides, with no tunnelling, diffusion or count of equivalent paths. Where two fragments meet, a constant is per site, and is to be multiplied by both coverages. The adsorbate's atoms vibrate harmonically on a rigid slab, with imaginary modes and those under 50 cm⁻¹ raised to that, which understates the entropy of what is loosely bound.", "°C": [200, 300, 400], "forward": {"rev-vdW-DF2_zero_point_change_to_the_top_eV": -0.06, "rev-vdW-DF2_prefactor_over_the_top_at_300_°C_per_s": "8.1e+12", "log10_rate_constant_per_s": {"rev-vdW-DF2": [13.0, 13.1, 13.1], "r²SCAN+rVV10": [13.0, 13.1, 13.1], "optB88-vdW": [12.9, 13.0, 13.0], "RPBE": [13.0, 13.1, 13.1], "range": [0.1, 0.1, 0.1], "range_without_RPBE": [0.1, 0.1, 0.1]}}, "backward": {"rev-vdW-DF2_zero_point_change_to_the_top_eV": -0.03, "rev-vdW-DF2_prefactor_over_the_top_at_300_°C_per_s": "1.4e+13", "log10_rate_constant_per_s": {"rev-vdW-DF2": [5.6, 7.0, 8.0], "r²SCAN+rVV10": [4.7, 6.3, 7.4], "optB88-vdW": [6.5, 7.7, 8.6], "RPBE": [6.4, 7.7, 8.5], "range": [1.8, 1.4, 1.2], "range_without_RPBE": [1.8, 1.4, 1.2]}}, "from_the_gas": {"about": "Of an ideal gas that is trapped at every collision, and then either leaves or takes this step, on 15 sites a nm².", "collisions_per_site_and_s_at_10_Pa": [12000.0, 11000.0, 10000.0], "log10_chance_per_collision": {"rev-vdW-DF2": [0.0, 0.0, 0.0], "r²SCAN+rVV10": [0.0, 0.0, 0.0], "optB88-vdW": [0.0, 0.0, 0.0], "RPBE": [-2.9, -2.9, -3.0], "range": [2.9, 2.9, 3.0], "range_without_RPBE": [0.0, 0.0, 0.0]}}}, "in_rev-vdW-DF2": {"apart": {"SiH3CH3*": "Si to 2 Nb and 1 Si; H to 1 Nb (×2)", "SiH2CH3*": "Si to 2 Nb and 2 Si; H to 1 Nb (×2)", "H*": "H to 1 Nb and 1 Si"}, "along_the_path": {"before": {"eV_against_the_top_on_the_structures_mesh": -0.03, "parting_Si5–H8_Å": 1.72, "bonded": "Si to 2 Nb and 1 Si; H to 1 Nb (×2)"}, "top": {"eV_against_the_top_on_the_structures_mesh": 0.0, "parting_Si5–H8_Å": 1.96, "bonded": "Si to 2 Nb and 1 Si; H to 1 Nb (×2)"}, "after": {"eV_against_the_top_on_the_structures_mesh": -0.27, "parting_Si5–H8_Å": 2.84, "bonded": "Si to 2 Nb and 1 Si; H to 1 Nb; H to 1 Nb and 1 Si"}}, "at_the_top": {"bonds_to_the_slab_Å": {"Si5–Si(s)": [2.66], "Si5–Nb(s)": [2.67, 2.85], "H7–Nb(s)": [1.95], "H8–Nb(s)": [1.88]}, "own_bonds_Å": {"C1–H2": 1.1, "C1–H3": 1.1, "C1–H4": 1.1, "C1–Si5": 1.89, "Si5–H6": 1.51, "Si5–H7": 1.65}, "bader_charge_e": -0.53, "bader_charges_e": {"C1": -0.7, "H2": 0.02, "H3": 0.02, "H4": 0.02, "Si5": 1.74, "H6": -0.64, "H7": -0.61, "H8": -0.38}, "work_function_eV": {"clean": 4.98, "with_it": 4.71}, "d_band_centre_of_the_bonded_atoms_when_clean_eV": 0.62, "largest_move_of_a_slab_atom_Å": 0.16, "wavenumbers_cm-1": "470i 92 103 141 190 207 234 458 584 640 666 741 745 867 1218 1254 1392 1396 1427 1490 2006 2937 3014 3031", "structure_Å": "C1 0.00 0.00 2.62; H2 -0.53 0.93 2.89; H3 -0.74 -0.73 2.27; H4 0.49 -0.40 3.52; Si5 1.33 0.42 1.34; H6 2.39 1.11 2.18; H7 2.17 -1.00 1.28; H8 0.91 2.21 0.65; Nb(s) 1.03 1.50 -1.08; Nb(s) 2.39 -1.35 -0.63; Si(s) 3.51 1.04 -0.05"}}, "run_times": ["a search for a fragment's poses with the learned potential PET-MAD (95 atoms): 298 s on 16 vCPUs (Intel Xeon).", "a search for a step's saddles with the learned potential PET-MAD (95 atoms): 639 s on 16 vCPUs (AMD EPYC).", "rev-vdW-DF2 search for a saddle and its ends in our DFT code, with the learned potential PET-MAD choosing the steps, 2 runs (95 atoms): 405 to 539 s each on 16 vCPUs (AMD EPYC, Intel Xeon).", "rev-vdW-DF2 relaxation of a slab in our DFT code (87 atoms): 33 s on 16 vCPUs (AMD EPYC).", "rev-vdW-DF2 single point on a slab in our DFT code, with a search for lower electronic states, 3 runs (87 to 95 atoms): 16 to 240 s each on 16 vCPUs (AMD EPYC).", "r²SCAN+rVV10 single point on a slab in our DFT code, with a search for lower electronic states, 2 runs (87 to 95 atoms): 89 to 226 s each on 16 vCPUs (AMD EPYC, Intel Xeon).", "optB88-vdW single point on a slab in our DFT code, with a search for lower electronic states, 2 runs (87 to 95 atoms): 48 to 75 s each on 16 vCPUs (AMD EPYC).", "RPBE single point on a slab in our DFT code, with a search for lower electronic states, 2 runs (87 to 95 atoms): 24 to 100 s each on 16 vCPUs (AMD EPYC, Intel Xeon).", "searches for saddles and their ends with a learned potential, and not DFT (95 atoms): 19 s on one shared H100.", "rev-vdW-DF2 force constants of an adsorbate by finite differences in our DFT code, 2 runs (95 atoms): 470 to 601 s each on 16 vCPUs (AMD EPYC, Intel Xeon)."]}